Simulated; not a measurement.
{"formula": "LaOS", "space_group": "Cmce", "property": "Seebeck coefficient against doping and temperature", "of": {"carriers": "holes"}, "method": {"name": "Boltzmann equation at a constant relaxation time, on r²SCAN's bands with spin–orbit coupling", "program": "The DFT code and BoltzTraP2 26.3.1"}, "notes": ["BoltzTraP2 interpolated the bands from 522 k-points that symmetry leaves distinct, and misses further points near the edges by about 2 meV.", "Each mass is that of one parabolic band with as many holes and the same conductivity or Seebeck coefficient.", "While one sign of carrier conducts, the coefficient depends on how the relaxation time changes with energy, and not on its length. The second set of values has scattering in proportion to the density of states, which in doped crystals missed measurements by more, nearly always falling short, and sometimes had the wrong sign.", "The highest power factor is sought among the dopings of 10¹⁷ to 10²¹ per cm³ that give the coefficient the carriers' own sign, and leave the Fermi level within 0.5 eV of the gap.", "Doping only moves the Fermi level in the static crystal's bands, which is crude at 10²¹ per cm³. Phonon drag and polarons are left out, and whether the crystal can be so doped or so heated isn't calculated.", "The remaining notes are on the crystal's structure and ground state.", "The gap in r²SCAN is typically 20 to 30% too narrow, by our tests."], "caution": "Some of these results are doubtful; see the notes after them.", "structure": {"cell": {"a": 13.271, "b": 5.95, "c": 5.945}, "sites": [["La", "8d", 0.1612, 0, 0], ["O", "8e", 0.25, 0.2442, 0.25], ["S", "8f", 0, 0.1247, 0.625]], "relaxed_in": "r²SCAN", "starting_structure": "a measured one from the Crystallography Open Database"}, "values": {"net_doping_per_cm3": [1e+18, 1e+19, 1e+20, 1e+21], "seebeck_coefficient_microvolt_per_K": {"300 K": [561, 362, 166, 26], "600 K": [621, 423, 225, 52], "900 K": [656, 458, 260, 75]}, "seebeck_coefficient_with_scattering_by_density_of_states_microvolt_per_K": {"300 K": [549, 351, 161, 22], "600 K": [614, 416, 219, 44], "900 K": [648, 450, 252, 64]}, "seebeck_coefficient_by_axis_microvolt_per_K": {"a": {"300 K": [532, 335, 152, 39], "600 K": [621, 423, 232, 74], "900 K": [672, 474, 279, 103]}, "b": {"300 K": [562, 363, 167, 26], "600 K": [622, 423, 225, 51], "900 K": [656, 458, 260, 74]}, "c": {"300 K": [560, 362, 166, 26], "600 K": [621, 423, 225, 52], "900 K": [656, 458, 260, 75]}}, "conductivity_over_relaxation_time_1e18_per_ohm_m_s": {"300 K": [0.032, 0.32, 3.2, 30], "600 K": [0.032, 0.32, 3.2, 29], "900 K": [0.031, 0.31, 3.1, 29]}, "conductivity_over_relaxation_time_by_axis_1e18_per_ohm_m_s": {"a": {"300 K": [0.00041, 0.004, 0.035, 0.41], "600 K": [0.00036, 0.0036, 0.035, 0.42], "900 K": [0.00036, 0.0036, 0.036, 0.43]}, "b": {"300 K": [0.048, 0.48, 4.8, 44], "600 K": [0.048, 0.48, 4.7, 44], "900 K": [0.047, 0.47, 4.6, 43]}, "c": {"300 K": [0.049, 0.49, 4.8, 44], "600 K": [0.048, 0.48, 4.7, 44], "900 K": [0.047, 0.47, 4.6, 43]}}, "undoped_seebeck_coefficient_microvolt_per_K": {"900 K": -88}, "undoped_seebeck_coefficient_with_scattering_by_density_of_states_microvolt_per_K": {"900 K": 720}, "undoped_seebeck_coefficient_by_axis_microvolt_per_K": {"a": {"900 K": -728}, "b": {"900 K": -72}, "c": {"900 K": -91}}, "undoped_conductivity_over_relaxation_time_1e18_per_ohm_m_s": {"900 K": 0.00028}, "undoped_conductivity_over_relaxation_time_by_axis_1e18_per_ohm_m_s": {"a": {"900 K": 7.9e-06}, "b": {"900 K": 0.00041}, "c": {"900 K": 0.00042}}, "undoped_carriers_of_each_sign_per_cm3": {"900 K": 4400000000000000.0}, "fermi_level_below_the_valence_band_top_eV": {"300 K": [-0.11, -0.05, 0.02, 0.27], "600 K": [-0.26, -0.14, -0.01, 0.27], "900 K": [-0.43, -0.25, -0.06, 0.27]}, "conductivity_mass_in_electron_masses": {"300 K": [0.87, 0.87, 0.87, 0.95], "600 K": [0.88, 0.88, 0.89, 0.96], "900 K": [0.9, 0.9, 0.91, 0.98]}, "seebeck_mass_in_electron_masses": {"300 K": [1.7, 1.7, 1.5, 0.86], "600 K": [1.3, 1.3, 1.3, 0.87], "900 K": [1.2, 1.2, 1.1, 0.86]}, "highest_power_factor_over_relaxation_time_1e10_W_per_m_K2_s": {"300 K": 8.9, "600 K": 18, "900 K": 25}, "doping_at_that_power_factor_per_cm3": {"300 K": 1e+20, "600 K": 2e+20, "900 K": 3e+20}, "seebeck_coefficient_at_that_power_factor_microvolt_per_K": {"300 K": 166, "600 K": 170, "900 K": 172}, "gap_of_these_bands_eV": 1.83}, "ground_state": {"method": "r²SCAN", "program": "dft", "energy_above_hull_meV_per_atom": 0, "magnetic_order": "none"}, "notes_on_the_results": {"notes": ["The bands have a gap of 1.83 eV, against a gap of 1.83 eV without spin–orbit coupling. r²SCAN puts empty f bands too low and filled ones too high, so these results would be unreliable if the narrow f bands of La lay near a band edge, which this calculation doesn't tell.", "Within 0.3 eV of their top, the valence bands have maxima at the zone-boundary point k = (1, 0, 0) (one valley). Here k is in the reciprocal axes of the conventional cell. Valleys with a barrier of under 15 meV between them count as one.", "The undoped values hang on the gap, and the coefficient above all on the assumption that electrons and holes have the same relaxation time. At 900 K the two sets disagree even in its sign, so the bands alone don't settle it. At 900 K they hold only for a perfect crystal, since a real one's defects can outnumber so few carriers. At 900 K the coefficient can be tens of μV/K off, since the sums count no state over 18 kT from the Fermi level. At 300 and 600 K the gap is too wide for the sums to give them.", "The values without an axis are for grains of all orientations side by side. It can conduct under 5% as well along a as it does at best, so the coefficient there is of little use."], "on_the_method": {"known_error": "In our only tests with gaps over 1 eV in r²SCAN, on three oxides and TiCoSb, whose gaps reach 2.2 eV, it fell short of all 14 measured coefficients, typically by a third."}}, "run_times": {"this_property": ["r²SCAN+SOC single point with band energies, 4 runs (12 atoms, 36 k-points): from 11 s (bands at 6 k-points) to 81 s (bands at 261 k-points) on 16 vCPUs (AMD EPYC), summing to 3.1 min.", "BoltzTraP2, band interpolation and Boltzmann transport (12 atoms, 6 bands, 522 irreducible k-points): 14 s on 4 vCPUs (AMD EPYC).", "BoltzTraP2, band interpolation and search for valleys (12 atoms, 6 bands, 522 irreducible k-points): 11 s on 4 vCPUs (AMD EPYC).", "Together these used 52 vCPU-minutes."]}}